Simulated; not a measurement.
{"fragment": "COH", "formula": "CHO", "face": "Ni₂Al₃(10-11)", "about": "Part of a network of reactions for the thermal atomic layer deposition of Ni2Al3 on itself. The slab was cut from the crystal at rev-vdW-DF2's lattice (a = 4.023, c = 4.895 Å), and is 8.5 Å thick, with its lowest 56% of atoms held and Al outermost. In rev-vdW-DF2 it had the lowest surface energy of 27 endings of 9 low-index faces that aren't polar, each in its smallest cell, at chemical potentials midway between those of the film's equilibria with its two neighbouring solids. In rev-vdW-DF2's tests of this slab with Cl, CO and an adatom, a finer k-mesh than the energies' moved an energy of adsorption by up to 0.01 eV (0.9%), a wider cell (where the site was the same) by 0.01 eV (0.9%), and more held layers by 0.04 eV (2.9%), where the percentages are of those energies' mean size.", "method": "Plane-wave PAW DFT. rev-vdW-DF2 made the structures and vibrations, from starts that learned potentials proposed, and r²SCAN+rVV10, optB88-vdW and RPBE are single points on those structures. optB88-vdW is close kin to rev-vdW-DF2, so their agreement shows little, and RPBE has no dispersion, so it binds large fragments too weakly. A star marks what is adsorbed. Each fragment is alone in its cell on a clean face, where a film that grows is crowded and rough. Energies are electronic, with no zero-point energy unless they say so. The slab is Al60Ni30, with its lowest 50 atoms held, in a cell of 1.21 nm² by 25 Å, with a dipole correction. Its k-mesh is 2×2 shifted for structures and 3×3 for energies, which are extrapolated from a Gaussian smearing of 0.2 eV. Each energy had a search for lower electronic states. rev-vdW-DF2's also tested for a magnet, and the other methods have spin only where it found one. Free molecules and solids were relaxed in rev-vdW-DF2 too, in cells and meshes of their own, and each method has one cutoff for them and the slab. Atoms count as bonded within 1.22 times the sum of their covalent radii plus 0.1 Å, and hollows of different stacking aren't told apart. Wavenumbers are with the slab held still, so by the reduced mass the stretch of a bond to one of its atoms is too low, by up to about half where that atom is much the lighter.", "search": "The learned potential PET-MAD relaxed 40 starts, which were made by docking it at random sites. It then tried 16 changes to the lowest. Another learned potential relaxed 96 more starts. DFT relaxed 3 of the proposed structures.", "known_errors": ["Against 9 binding energies of H, O and small molecules on Ru, Rh and Ir, derived from measurements, the mean absolute error was 0.33 eV (29% of the mean size) in rev-vdW-DF2, 0.49 (43%) in r²SCAN+rVV10, 0.33 (29%) in optB88-vdW and 0.29 (25%) in RPBE. In rev-vdW-DF2, all of them were too strong. RPBE's error is mostly that of NH₃ and two alkanes, which it binds too weakly or not at all. In rev-vdW-DF2, 7 differences between them of over 0.2 eV (0.61 on average) were 25% off, and 100% had the right sign. So rev-vdW-DF2 missed our pass mark (0.2 eV and 25%, with differences under 50% off and 85% right in sign). Trends between faces are barely tested. No measured case had a halogen, a precursor or a large ligand, or was on Mo or a compound.", "A random 75 early fragments were searched again, about three times as hard and from another seed. In rev-vdW-DF2 that found a state over 0.1 eV lower (3% of a mean formation energy) in 6 of them, by at most 0.8 eV. The larger ones among them had had about 50 to 65 starts on PET-MAD, where later ones have 112."], "first_starts_that_became_something_else_on_PET-MAD": {"CO* + H*": 1}, "formation_energy_eV": {"reaction": "CH4(g) + H2O(g) → COH* + 2.5 H2(g)", "rev-vdW-DF2": 1.53, "r²SCAN+rVV10": 1.65, "optB88-vdW": 1.44, "RPBE": 2.04, "range": "0.60 eV, 36% of their mean size (0.21 eV without RPBE)", "signs": "agree"}, "in_rev-vdW-DF2": {"bonded": "C to 4 Al", "bonds_to_the_slab_Å": {"C1–Al(s)": [2.06, 2.1, 2.13, 2.13]}, "own_bonds_Å": {"C1–O2": 1.46, "O2–H3": 0.97}, "bader_charge_e": -2.26, "bader_charges_e": {"C1": -1.75, "O2": -1.04, "H3": 0.53}, "work_function_eV": {"clean": 3.87, "with_it": 3.9}, "largest_move_of_a_slab_atom_Å": 0.11, "wavenumbers_cm-1": "125 132 154 299 424 469 876 1187 3608", "poses_and_their_eV_above_it_on_the_structures_mesh": [["C to 4 Al", 0.0], ["C to 4 Al; O to 1 Al", 0.05]], "structure_Å": "C1 0.00 0.00 0.94; O2 0.02 0.23 2.38; H3 0.45 -0.54 2.81; Al(s) -1.65 0.99 0.03; Al(s) 1.66 -0.97 0.01; Al(s) 0.95 1.60 -0.04; Al(s) -0.95 -1.58 0.02"}, "run_times": ["a search for a fragment's poses with the learned potential PET-MAD (93 atoms): 204 s on 16 vCPUs (Intel Xeon).", "relaxations with a learned potential, and not DFT (93 atoms): 17 s on one shared H100.", "rev-vdW-DF2 relaxation of a slab, 4 runs (90 to 93 atoms): 31 to 234 s each on 16 vCPUs (AMD EPYC, Intel Xeon).", "rev-vdW-DF2 single point on a slab, with a search for lower electronic states, 4 runs (90 to 93 atoms): 43 to 650 s each on 16 vCPUs (AMD EPYC, Intel Xeon).", "r²SCAN+rVV10 single point on a slab, with a search for lower electronic states, 2 runs (90 to 93 atoms): 135 to 181 s each on 16 vCPUs (AMD EPYC).", "optB88-vdW single point on a slab, with a search for lower electronic states, 2 runs (90 to 93 atoms): 32 to 51 s each on 16 vCPUs (AMD EPYC).", "RPBE single point on a slab, with a search for lower electronic states, 2 runs (90 to 93 atoms): 28 to 42 s each on 16 vCPUs (AMD EPYC).", "rev-vdW-DF2 force constants of an adsorbate by finite differences in the DFT code (93 atoms): 876 s on 16 vCPUs (Intel Xeon)."]}